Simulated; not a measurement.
{"formula": "MnIr4Al5", "space_group": "P4/mmm", "property": "Mössbauer parameters", "of": {"nucleus": "193Ir"}, "method": {"name": "r²SCAN", "program": "dft", "known_error": "These runs use the DFT code's usual PAW data, as the ground state did."}, "notes": ["The hyperfine field rests on the calculated magnetic order, leaves out its orbital and dipolar parts, which can be as large, and isn't given as a value. It has hardly been tested at this nucleus, and may be several times off.", "Spin–orbit coupling is left out, which can move the gradients at and beside Ir. In our tests it moved some heavy elements' by next to nothing, and Bi's in Bi₂Se₃ by over half.", "The gradients are those of the magnetic state, whose order, uneven filling of the orbitals or slight distortion can give a site a gradient or an asymmetry that the structure's symmetry forbids.", "The remaining notes are on the crystal's structure and ground state.", "r²SCAN can give a metal moments that are too large, or that the real one lacks, and can choose the wrong order."], "caution": "Some of these results are doubtful; see the notes after them.", "structure": {"cell": {"a": 2.949, "c": 15.527}, "sites": [["Mn", "1a", 0, 0, 0], ["Ir", "2g", 0, 0, 0.2054], ["Ir", "2g", 0, 0, 0.4023], ["Al", "1d", 0.5, 0.5, 0.5], ["Al", "2h", 0.5, 0.5, 0.1047], ["Al", "2h", 0.5, 0.5, 0.3026]], "relaxed_in": "r²SCAN", "starting_structure": "a calculated one from the Alexandria database"}, "values": {"sites": {"Ir1": {"isomer_shift_mm_per_s": -0.35, "quadrupole_splitting_mm_per_s": 0.96, "Vzz_1e21_V_per_m2": 6.24, "asymmetry": 0, "Vzz_axis": "along c", "contact_hyperfine_field_T": null}, "Ir2": {"isomer_shift_mm_per_s": -0.4, "quadrupole_splitting_mm_per_s": 1.12, "Vzz_1e21_V_per_m2": 7.27, "asymmetry": 0, "Vzz_axis": "along c", "contact_hyperfine_field_T": null}}, "mean_isomer_shift_mm_per_s": -0.38}, "ground_state": {"method": "r²SCAN", "program": "dft", "energy_above_hull_meV_per_atom": 35, "magnetic_order": "antiferromagnetic"}, "notes_on_the_results": {"notes": ["The parameters are for atoms at rest. Velocities are for the γ ray of 73 keV. The splitting has the sign of eQVzz, for the ground level's tabulated quadrupole moment Q of +751 mb (Stone, IAEA, INDC(NDS)-0833, 2021). A site's number counts its element's sites in the structure's order.", "At Ir1 the calculation gives a contact hyperfine field of size 7.5 T.", "At Ir2, a coarser mesh of k-points changes the quadrupole splitting by 0.09 mm/s.", "At Ir2 the calculation gives a contact hyperfine field of size 0.7 T.", "By Löwdin's projections in the DFT code, Ir1's d orbitals hold 8.21 electrons, and dxy + dx²−y² − (dxz + dyz)/2 − dz² is −0.06, with z along the axis of Vzz; Ir2's d orbitals hold 8.20 electrons, and dxy + dx²−y² − (dxz + dyz)/2 − dz² is −0.01, with z along the axis of Vzz. These counts move charge from anions to cations, so they compare only between sites with like neighbours, and to about 0.03 electron. A positive imbalance makes Vzz more positive, but uneven p orbitals, which aren't counted, often outweigh it.", "The isomer shift is against Ir metal, from the density at the nucleus by a straight line that is fitted to the measured shifts of 7 sites. So few sites make the known error itself unsure, and five of them are complex ions, which we calculated in salts of our own choice."]}, "run_times": {"this_property": ["r²SCAN single point with electric field gradients (20 atoms, 676 k-points, spin-polarised): 1.9 min on 16 vCPUs (Intel Xeon).", "r²SCAN single point with electric field gradients on a coarser k-mesh as a check (20 atoms, 324 k-points, spin-polarised): 72 s on 4 vCPUs (Intel Xeon).", "r²SCAN single point (20 atoms, 338 k-points, spin-polarised): 29 s on 16 vCPUs (AMD EPYC).", "Together these used 43 vCPU-minutes."]}}